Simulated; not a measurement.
{"property": "capture of carriers at a defect's level", "host": "3C-SiC", "formula": "SiC", "space_group": "F-43m", "defect": "Pt on a site of Si", "symbol": "Pt_Si", "level": "(+1/0)", "series": ["Capture at the levels of Pt_Si in 3C-SiC", "Capture at the (+1/0) level of Pt_Si in 3C-SiC, alone and with a neighbouring defect", "Capture at the (+1/0) level of defects on a site of Si in 3C-SiC", "Capture at the (+1/0) level of Pt on a group-IV site, in several hosts"], "method": "Every value is calculated by DFT, and not measured, in our plane-wave PAW DFT code. Each is under its method's name: the screened hybrid HSE06; DD-r²SCAN, which is r²SCAN with a share of 1/ε∞ = 0.153 of unscreened exact exchange; the middle-range hybrid HISS; or plain r²SCAN, whose gap is too narrow. The cell has 216 sites, on r²SCAN's lattice, with a shifted 2×2×2 k-mesh and smooth cutoffs centred on 390 eV (HSE06 and HISS) and 570 eV (DD-r²SCAN and r²SCAN). Each charge's start came from a search of many sites, shapes and spins in r²SCAN and HSE06. HSE06 relaxed those starts. To find two states that a downhill path joins, one charge's structure is then given the other charge and relaxed. Each method relaxed both states at those spins, and followed each along the line through the minima, with closed shells kept unpolarised. Lower electronic states were searched for at both minima's structures, and not at the other points. The points take a looser SCF tolerance than the default, which moved a test's energy by under 0.2 meV. Where the carrier leaves its orbital on the defect, the difference of the two curves is extended as a straight line. Levels have Kumagai and Oba's correction (Phys. Rev. B 89, 195205), and count from that method's own band edges. The ions beyond the cell are added, as a second vibration that a point charge displaces, to the relaxation energies, Huang–Rhys factors, light, barriers and cross-sections. Cross-sections follow Alkauskas, Yan and Van de Walle (Phys. Rev. B 90, 075202), on each method's anharmonic curves. All take HSE06's electron–phonon coupling with the bands within 26 meV of the edge, uncorrected for the cell's charge, and a point charge's Sommerfeld factor at HSE06's harmonic mean mass. That analysis is by our own code. There is no spin–orbit coupling, dispersion term, vibrational entropy or narrowing of the gap by vibrations.", "lab_check": {"result": "This kind missed most of the marks that were set before it was compared with measurements. Only its levels passed. The figures are HSE06's, mostly for Si, Ge and GaN, and no gate oxide or silicon nitride was checked.", "levels": "Passed in HSE06 and DD-r²SCAN, and missed in the other two. 55 of 57 were found, and missed by 0.13 eV on average (10% of the gap), and by up to 0.67. DD-r²SCAN's missed by 0.13, HISS's by 0.18 and r²SCAN's by 0.28. Differences within a host missed by 0.14 eV, which is 90% of their mean size, though those over 0.2 eV had the right sign in 93% of pairs. The only three in oxides (Ga₂O₃ and ZnO) were all about 0.4 eV too shallow (34 to 71% of their depth). HSE06's gaps of GaN and AlN are 8% too narrow, and the other hybrids' 5 to 16% too wide. Oxides' gaps may be further off.", "relaxation_energies": "Missed. 20 were too large by 0.17 eV on average (53% of the measured mean), as an offset and not a factor, and the other hybrids' were larger still. In GaN about 0.07 eV of that comes from how the measured ones are defined. Changes within a host were good to 28%, and those over 0.1 eV had the right sign in 96% of pairs. Ten phonon energies were 37% too low, largely as they leave out the ions beyond the cell.", "light": "Missed. All 16 energies were too low, by 0.45 eV on average (17%; DD-r²SCAN's missed by 12% and HISS's by 11%) and by up to 1.3 in ZnO, though changes over 0.2 eV within a host all had the right sign. Ten widths in GaN were within 11% on average, but their order was unreliable.", "cross_sections": "Missed badly. 30 of 44 got a value. The 16 that release under three times their relaxation energy were off by a median factor of 10, and by up to 10⁵. The other 14 were off by a median factor of about 6,000, and by up to 10¹⁰ or more, nearly all too low, as were all 7 at attractive centres.", "barriers": "Missed. The cross-sections' own had a value for only 11, which missed by 0.02 eV on average, or as much as their size. Of the 16 classical barriers on the curves, 8 were under 0.1 eV, and the rest were 0.12 to 2.3 eV. So a high barrier or a small cross-section here doesn't show that the real capture is slow."}, "known_error": "A random sample, of 69 levels of 25 defects, was repeated in HSE06 in a cell about twice as large, at one k-point. In gaps over 2 eV the levels moved by 0.3% of the gap on average, the relaxation energies by 1.5% of their mean and the barriers by 5% of theirs. In narrower gaps those were 1.3%, 7% and 27%, the last mostly in a few cases. Cross-sections typically moved under twofold, but at worst by over 10⁵ (in Ge). By the later, fuller set of those repeats, about one in nine distances between the minima, and one in seven Huang–Rhys factors, moved by 10% or more. Searching 26 crossings in all coordinates changed their barriers by about 20% of their mean, and lowered 5 by over 0.1 eV. In a small cell, VASP's HSE06 repeated 172 sums of the two relaxation energies to 0.3% of their mean in the wider gaps, and to 0.5% in the narrower. In one more it ended in another electronic state, and was 55% higher. A barrier that rests on an extended curve is rough. Searching 47 defects again, with three times the random moves, found a state that was over 0.1 eV lower at 5 of their 154 stable charges (3%), all in oxides.", "definitions": "Q is the mass-weighted distance along the straight line from the higher charge's minimum (x = 0) to the lower's (x = 1). A charge's relaxation energy is its energy at the other's structure above its own minimum. Its phonon energy is from the cell's curvature along Q about that minimum, and its Huang–Rhys factor counts the phonons in its relaxation. A barrier on the curves is the least classical energy at which the two states meet, with the carrier at its band's edge. Tunnelling or a crossing off the line can make a real activation energy far lower, and a repulsive centre's field adds to it. Marcus's is (released − λ)²/4λ, for the mean relaxation energy λ, where the two are within twofold. A capture is inverted if it releases more than the final charge's relaxation energy. Light's energies are vertical ones, between the level and that band's edge. They're given where they lie in the gap and both charges keep the carrier on the defect, and don't show that it glows. A width is at half height, for a Gaussian. It takes one vibration along the line for all those in the cell, and so is narrower than they would give wherever soft and stiff ones both take part. A cross-section is for direct capture by many phonons alone, into one final structure, and is the coefficient over √(3kT/m), with the density-of-states mass. It leaves out capture through excited or hydrogen-like states, other vibrations, Auger capture and light, so a real one can be far larger. The carrier is taken to be in its band, though many oxides trap holes by themselves. A host's atom between the sites, with an empty site beside it, has sometimes just swung aside by about 1 Å, with its bonds whole. A small v is a vacancy.", "notes_with_values_in_HSE06_unless_they_name_another_method": ["Some of these results are doubtful; see the notes after them."], "band_gap_eV": {"HSE06": 2.23, "DD-r²SCAN": 2.6, "HISS": 2.75, "r²SCAN": 1.72}, "level_above_valence_band_eV": {"HSE06": 1.21, "DD-r²SCAN": 1.33, "HISS": 1.4, "r²SCAN": 0.92}, "distance_between_the_minima_u½Å": {"HSE06": 0.75, "DD-r²SCAN": 0.74, "HISS": 0.76, "r²SCAN": 0.7}, "longest_move_of_an_atom_Å": {"HSE06": 0.06, "DD-r²SCAN": 0.06, "HISS": 0.06, "r²SCAN": 0.05}, "part_of_each_relaxation_energy_from_ions_beyond_the_cell_eV": 0.08, "states": [{"charge": 1, "net_spin_μB": 1, "structure_in_HSE06": "One Pt lies on a 4-fold site of Si, with 4 C at 2.02 Å.", "relaxation_energy_eV": {"HSE06": 0.29, "DD-r²SCAN": 0.29, "HISS": 0.29, "r²SCAN": 0.25}, "phonon_energy_meV": {"HSE06": 55, "DD-r²SCAN": 56, "HISS": 58, "r²SCAN": 54}, "Huang_Rhys_factor": {"HSE06": 4.4, "DD-r²SCAN": 4.4, "HISS": 4.3, "r²SCAN": 3.9}}, {"charge": 0, "net_spin_μB": 2, "structure_in_HSE06": "One Pt lies on a 4-fold site of Si, with 4 C at 2.05 Å.", "relaxation_energy_eV": {"HSE06": 0.31, "DD-r²SCAN": 0.29, "HISS": 0.33, "r²SCAN": 0.26}, "phonon_energy_meV": {"HSE06": 58, "DD-r²SCAN": 60, "HISS": 61, "r²SCAN": 57}, "Huang_Rhys_factor": {"HSE06": 4.5, "DD-r²SCAN": 4.3, "HISS": 4.7, "r²SCAN": 3.9}}], "electron_capture": {"reaction": "Pt_Si(+1) + e⁻ → Pt_Si(0)", "centre": "attractive", "energy_released_eV": {"HSE06": 1.02, "DD-r²SCAN": 1.27, "HISS": 1.35, "r²SCAN": 0.8}, "barrier_rests_on_an_extended_curve_in": "HSE06, DD-r²SCAN, HISS and r²SCAN", "Marcus's_barrier_eV": {"HSE06": 0.44, "DD-r²SCAN": 0.81, "HISS": 0.86, "r²SCAN": 0.28}, "emitted_light_eV": {"HSE06": 0.71, "DD-r²SCAN": 0.97, "HISS": 1.02, "r²SCAN": 0.54}, "its_width_at_0_K_eV": {"HSE06": 0.36}, "absorbed_light_that_frees_the_carrier_eV": {"HSE06": 1.31, "DD-r²SCAN": 1.56, "HISS": 1.64, "r²SCAN": 1.06}, "no_cross_section": "No usable electron–phonon coupling was obtained."}, "hole_capture": {"reaction": "Pt_Si(0) + h⁺ → Pt_Si(+1)", "centre": "neutral", "energy_released_eV": {"HSE06": 1.21, "DD-r²SCAN": 1.33, "HISS": 1.4, "r²SCAN": 0.92}, "barrier_rests_on_an_extended_curve_in": "HSE06, DD-r²SCAN, HISS and r²SCAN", "Marcus's_barrier_eV": {"HSE06": 0.7, "DD-r²SCAN": 0.92, "HISS": 0.95, "r²SCAN": 0.42}, "emitted_light_eV": {"HSE06": 0.92, "DD-r²SCAN": 1.04, "HISS": 1.11, "r²SCAN": 0.67}, "its_width_at_0_K_eV": {"HSE06": 0.34, "DD-r²SCAN": 0.34, "r²SCAN": 0.32}, "absorbed_light_that_frees_the_carrier_eV": {"HSE06": 1.51, "DD-r²SCAN": 1.63, "HISS": 1.73, "r²SCAN": 1.19}, "no_cross_section": "No usable electron–phonon coupling was obtained."}, "agreement_between_methods": {"the_level_lies": {"in the gap's upper half": "HSE06, DD-r²SCAN, HISS and r²SCAN"}, "the_lower_barrier_on_the_curves_is": {"the electron's": "HSE06, DD-r²SCAN, HISS and r²SCAN"}, "the_electron's_capture_is": {"inverted": "HSE06, DD-r²SCAN, HISS and r²SCAN"}, "the_hole's_capture_is": {"inverted": "HSE06, DD-r²SCAN, HISS and r²SCAN"}, "range_of_λ_among_the_hybrids_as_percent_of_its_mean": 6}, "atoms_in_HSE06": {"orbital_that_takes_the_carrier": "By Löwdin's projections at x = 0.5 and one k-point, which can make like atoms differ, it has 26% on Pt1 (mostly d), 12% on C1 (mostly p), 11% on C4 (mostly p), 11% on C2 (mostly p) and 10% on C3 (mostly p), and 3% on the half of the atoms that is furthest from the defect.", "bonds_and_near_distances_that_change_most_Å_from_+1_to_0": ["C3–Si4 1.921 → 1.880", "Si3–C4 1.921 → 1.880", "Si2–C2 1.921 → 1.881", "Si1–C1 1.921 → 1.881", "Si6–C3 1.880 → 1.844", "Si5–C2 1.880 → 1.844"], "columns": "atom | place at x = 0, in Å from the defect's middle | move to x = 1, in Å | moments at x = 0 and 1, in μB | Bader charges likewise", "nearest_atoms": ["Pt1 | 0.00 0.00 0.00 | 0.00 0.00 0.00 | 0.31 0.65 | 0.39 0.32", "C1 | -1.14 -1.21 1.14 | 0.00 0.01 0.06 | 0.08 0.15 | -2.12 -2.25", "C2 | 1.14 -1.21 -1.14 | 0.00 0.01 -0.06 | 0.08 0.15 | -2.12 -2.25", "C3 | 1.14 1.21 1.14 | 0.00 -0.01 0.06 | 0.08 0.15 | -2.12 -2.25", "C4 | -1.14 1.21 -1.14 | 0.00 -0.01 -0.06 | 0.08 0.15 | -2.12 -2.25", "Si1 | -2.19 0.01 2.19 | 0.01 -0.01 0.01 | 0.01 0.03 | 2.83 2.85", "Si2 | 2.19 0.01 -2.19 | -0.01 -0.01 -0.01 | 0.01 0.03 | 2.83 2.85", "Si3 | -2.19 -0.01 -2.19 | 0.01 0.01 -0.01 | 0.01 0.03 | 2.83 2.85", "Si4 | 2.19 -0.01 2.19 | -0.01 0.01 0.01 | 0.01 0.03 | 2.83 2.85", "Si5 | -0.02 -2.23 -2.21 | 0.01 0.01 -0.01 | 0.02 0.04 | 2.86 2.87", "Si6 | -0.02 2.23 2.21 | 0.01 -0.01 0.01 | 0.02 0.04 | 2.86 2.87"]}, "curves_in_HSE06": {"columns": "x | Q in u½Å | the cell's energy in eV above its own minimum, of Pt_Si(+1) | of Pt_Si(0). Brackets mark a point that the curve leaves out, as one charge's electrons are changing their state there or before it, and a dash one that wasn't obtained.", "points": ["-3.62 | -2.72 | 2.594 | –", "-2.64 | -1.98 | 1.395 | –", "-1.72 | -1.29 | 0.596 | –", "-0.82 | -0.62 | 0.138 | (0.519)", "0.00 | 0.00 | 0.000 | 0.226", "0.25 | 0.19 | 0.013 | 0.127", "0.50 | 0.38 | 0.052 | 0.057", "0.75 | 0.56 | 0.117 | 0.014", "1.00 | 0.75 | 0.208 | 0.000", "1.78 | 1.34 | 0.665 | 0.142", "2.60 | 1.96 | (1.090) | 0.604", "3.43 | 2.58 | – | 1.404", "4.29 | 3.23 | – | 2.604"]}, "host_crystal": {"primitive_cell_Å": ["2.1783 -2.1783 0.0000", "-2.1783 0.0000 -2.1783", "2.1783 2.1783 0.0000"], "supercell_matrix": [[-3, 0, 3], [-3, 0, -3], [-3, -6, -3]], "nearest_image_Å": 13.1, "means_over_directions_in_r²SCAN": {"optical_permittivity": 6.55, "static_permittivity": 9.86, "mean_longitudinal_optical_phonon_meV": 121}, "masses_of_one_band_and_valley_in_HSE06": {"electron": {"density_of_states": 0.32, "harmonic_mean": 0.28}, "hole": {"density_of_states": 1.7, "harmonic_mean": 0.46}}}, "notes_on_the_results": {"notes_with_values_in_HSE06_unless_they_name_another_method": ["In the search for starts Pt_Si(0) had another spin within 0.1 eV, so its spin is undecided.", "In DD-r²SCAN, HISS and r²SCAN the carrier changes its orbital on the defect between the minima. The curves keep to one orbital, so barriers beyond that change are less sure."]}, "run_times": ["HSE06 relaxation and search for lower electronic states in our DFT code, 3 runs (216 atoms): 39 to 71 s each on one H100.", "HSE06 in our DFT code: both charges' relaxations, the points of both curves, and the searches for lower electronic states (216 atoms): 345 s on one H100.", "HSE06 relaxation of the perfect supercell, and band edges in the primitive cell, in our DFT code (216 atoms): 14 s on one H200.", "DD-r²SCAN in our DFT code: both charges' relaxations, the points of both curves, and the searches for lower electronic states (216 atoms): 930 s on one H100.", "DD-r²SCAN relaxation of the perfect supercell, and band edges in the primitive cell, in our DFT code (216 atoms): 22 s on one H100.", "HISS in our DFT code: both charges' relaxations, the points of both curves, and the searches for lower electronic states (216 atoms): 495 s on one H100.", "HISS relaxation of the perfect supercell, and band edges in the primitive cell, in our DFT code (216 atoms): 27 s on one H200.", "r²SCAN in our DFT code: both charges' relaxations, the points of both curves, and the searches for lower electronic states (216 atoms): 3,029 s on 32 vCPUs (AMD EPYC 9755).", "r²SCAN relaxation of the perfect supercell, and band edges in the primitive cell, in our DFT code (216 atoms): 56 s on 32 vCPUs (AMD EPYC 9755)."]}